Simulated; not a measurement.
{"formula": "RbEu2I5", "space_group": "P2_1/c", "property": "magnetic ordering temperature, exchange couplings and magnons", "method": {"name": "r²SCAN+U (U = 5.4 eV on Eu) linear response, with a classical Monte Carlo", "program": "The DFT code and UppASD 6.0.2", "known_error": "It gave 0.5 to 2.9 times the measured one, and came within a quarter for none."}, "notes": ["These values belong to the calculated collinear order, which may well not be the real one, and another order would have others.", "The spins are turned slightly, with all the electrons free to relax, and the energy is mapped on E = −Σ J e·e over pairs of unit vectors, so a positive J favours parallel spins.", "The Curie–Weiss temperature is much rougher than an ordering temperature, and can have the wrong sign where couplings compete.", "A coupling's neighbours are the number of such pairs that an atom of its first site has, on average.", "With the same couplings, quantum spins S would have mean-field and Curie–Weiss temperatures (S + 1)/S times as large as these classical ones.", "The model leaves out the spins' dipolar energy, which matters where they order at a few kelvin.", "With a U the couplings and magnons may still be too strong. Classical spins order too low, which can hide that in the temperature.", "An element's sites are numbered as they come in the structure.", "The values leave out spin–orbit coupling.", "The remaining notes are on the crystal's structure and ground state.", "r²SCAN can make the volume of a compound of divalent Eu 5% too small.", "r²SCAN puts europium's filled 4f states too high, so the real gap may be much wider than r²SCAN's.", "With spin–orbit coupling a gap in r²SCAN+rVV10 is usually too narrow, so it needn't be nearer the real one than the gap without.", "r²SCAN+rVV10 can choose the wrong magnetic order, or give one to a crystal that really has none."], "caution": "The crystal's structure or ground state is in some doubt; see the notes after the results.", "values": {"curie_temperature_K": 1.6, "mean_field_temperature_K": 2.9, "curie_weiss_temperature_K": 2.9, "model_keeps_the_order": true, "magnon_bandwidth_meV": 0.38, "spin_wave_stiffness_meV_Å2": 0.48, "exchange_stiffness_pJ_per_m": 0.01, "mean_spins_with_what_they_induce_μB": {"Eu1": 7.0, "Eu2": 7.0}, "chief_couplings": [{"pair": "Eu2–Eu2", "distance_Å": 4.88, "neighbours": 2, "J_meV": 0.06}, {"pair": "Eu1–Eu2", "distance_Å": 5.03, "neighbours": 1, "J_meV": 0.15}, {"pair": "Eu1–Eu2", "distance_Å": 5.08, "neighbours": 1, "J_meV": 0.1}, {"pair": "Eu1–Eu2", "distance_Å": 5.31, "neighbours": 1, "J_meV": 0.15}, {"pair": "Eu1–Eu2", "distance_Å": 5.35, "neighbours": 1, "J_meV": 0.17}, {"pair": "Eu1–Eu1", "distance_Å": 5.14, "neighbours": 1, "J_meV": 0.11}, {"pair": "Eu1–Eu1", "distance_Å": 5.21, "neighbours": 1, "J_meV": 0.17}]}, "structure": {"cell": {"a": 9.98, "b": 8.929, "c": 14.092, "beta": 90.26}, "sites": [["Rb", "4e", 0.0067, 0.0557, 0.332], ["Eu", "4e", 0.2516, 0.5763, 0.4933], ["Eu", "4e", 0.4977, 0.5295, 0.1801], ["I", "4e", 0.0405, 0.1781, 0.0803], ["I", "4e", 0.2699, 0.6868, 0.7184], ["I", "4e", 0.2804, 0.1617, 0.8155], ["I", "4e", 0.2845, 0.5417, 0.9979], ["I", "4e", 0.4573, 0.1639, 0.0969]], "relaxed_in": "r²SCAN+rVV10", "starting_structure": "a calculated one from the Materials Project"}, "ground_state": {"method": "r²SCAN+rVV10", "program": "dft", "energy_above_hull_meV_per_atom": 0, "magnetic_order": "ferromagnetic", "kind_of_order_is_decided_in_this_method": false}, "notes_on_the_results": {"notes": ["Europium's couplings are weak, so they can be sensitive to the PAW data, to the U, and to the orbitals on which that acts, which here are orthogonalised pseudo-atomic ones.", "In this calculation it is an insulator.", "All of one atom's couplings add up to: Eu1 +0.76, Eu2 +0.72 meV. The model fades them out between 7 and 14 Å, and each sum is of the faded ones, though the chief couplings are given whole.", "In the model this order is stable against every small turn, so no spiral, canting or other order lies lower.", "The magnons are from linear spin-wave theory without anisotropy. Their stiffness is the geometric mean of three principal values that run from 0.24 to 1.1 meV Å².", "The response is on a k-mesh of 18 points, with a smearing of 0.05 eV.", "The remaining notes are on the crystal's structure and ground state.", "The magnetic order is undecided, since the lowest states are too close to rank with confidence.", "The gap depends on the order: in r²SCAN+rVV10 and on the same k-points, another state, with opposed spins and no net moment, has a gap that is 0.05 eV wider.", "The ground state's band edges weren't searched for again with spin–orbit coupling, so its gap with that may be too wide."]}, "run_times": {"this_property": ["r²SCAN+U single point (32 atoms, 18 k-points, spin-polarised, light settings): 32 s on 16 vCPUs (Intel Xeon).", "r²SCAN+U single point with exchange couplings (32 atoms, 18 k-points, spin-polarised): 16 min on 16 vCPUs (Intel Xeon).", "UppASD, classical Heisenberg Monte Carlo temperature scan with the model's ground state and spin waves (8 spins and 314 couplings per cell, supercells of some thousands of spins): 82 s on 2 vCPUs (AMD EPYC).", "Together these used 4.6 vCPU-hours."]}}